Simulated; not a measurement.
{"formula": "TeCl4", "space_group": "C2/c", "property": "relaxed structure and ground state", "method": {"name": "PBE", "program": "dft", "in_general": "The crystal is relaxed with density functional theory in a plane-wave PAW code, using PBE, a GGA functional, with spin. DFT starts from a learned potential's guess (PET-MAD or PET-OMat) where that lies near the starting structure, and from the starting structure too where the guess goes far. A few collinear magnetic orders are tried wherever a moment survives, and the relaxation keeps the starting symmetry unless such an order lowers it. All this is at 0 K, for perfectly ordered crystals, without zero-point energy, spin–orbit coupling, a Hubbard U or long-range dispersion forces."}, "caution": "Some of these results are doubtful; see the notes after them.", "values": {"volume_Å3_per_atom": 40.0, "density_g_per_cm3": 2.24, "formation_energy_eV_per_atom": -0.663, "band_gap_eV": 3.16, "least_direct_gap_eV": 3.21, "magnetic_order": "none"}, "structure": {"cell": {"a": 18.626, "b": 10.729, "c": 17.374, "beta": 112.84}, "sites": [["Te", "8f", 0.0011, 0.2394, 0.3775], ["Te", "8f", 0.1283, 0.4706, 0.8022], ["Cl", "8f", 0.0008, 0.4873, 0.862], ["Cl", "8f", 0.0014, 0.019, 0.3685], ["Cl", "8f", 0.0997, 0.2487, 0.0718], ["Cl", "8f", 0.1039, 0.2495, 0.5108], ["Cl", "8f", 0.1136, 0.2566, 0.2965], ["Cl", "8f", 0.1194, 0.2499, 0.7982], ["Cl", "8f", 0.2202, 0.4808, 0.739], ["Cl", "8f", 0.2221, 0.4795, 0.9411]], "relaxed_in": "PBE", "starting_structure": "a measured one from the Crystallography Open Database", "before_relaxation": {"space_group": "C2/c", "cell": {"a": 17.076, "b": 10.404, "c": 15.252, "beta": 116.82}, "sites": [["Te", "8f", 0.0026, 0.233, 0.3911], ["Te", "8f", 0.1421, 0.4726, 0.819], ["Cl", "8f", 0.0004, 0.4872, 0.8784], ["Cl", "8f", 0.0009, 0.0115, 0.3774], ["Cl", "8f", 0.1064, 0.2408, 0.0585], ["Cl", "8f", 0.1166, 0.2384, 0.5472], ["Cl", "8f", 0.1334, 0.2482, 0.3156], ["Cl", "8f", 0.1339, 0.2503, 0.8107], ["Cl", "8f", 0.2426, 0.4855, 0.7566], ["Cl", "8f", 0.2451, 0.4745, 0.9826]]}}, "measured": ["Measured at an unlisted temperature: a = 17.076 Å, b = 10.404 Å, c = 15.252 Å and β = 116.82° (Buss and Krebs, Inorganic Chemistry 10, 2795, 1971; COD 4344202). The relaxed volume is 32.3% larger. In the measured cell, the relaxed fractional coordinates put the farthest atom 0.58 Å from its measured place. One Te atom's 3 nearest Cl in the measured crystal lie at a mean of 2.31 Å, and in the relaxed one the same atoms lie at a mean of 2.37 Å. Either the calculation or the measurement may be at fault, since published coordinates are often much less sure than the cell."], "notes_on_the_results": {"notes": ["Relaxed TeCl₄: space group C2/c, 40 atoms in the primitive cell, 40.00 Å³ per atom, 2.24 g/cm³", "Neighbours: Te1 and Te2 have 6 Cl (3 at 2.37 and 3 at 2.94 to 2.95 Å) [TeCl₃ trigonal pyramid]. Cl1 and Cl5 have 3 Te at 2.94 to 2.95 Å. Cl2, Cl3, Cl4, Cl6, Cl7 and Cl8 have 1 Te at 2.37 Å.", "The strongest bonds, judged by their lengths, form separate Te₄Cl₁₆ groups, and the shortest contact between those is Cl–Cl at 4.09 Å.", "DFT ends in this structure from a learned potential's guess, which lay near the starting structure.", "Formation energy: −0.663 eV per atom, from trigonal Te (space group P3_121) and Cl₂ molecules.", "Magnetism: no moments survive from a start with parallel spins.", "Band gap (PBE): 3.16 eV, indirect, from the zone-boundary point k = (1, 0, 0) to the zone-boundary point k = (0.5, 0.5, −0.5). The least direct gap is 3.21 eV, at the zone-boundary point k = (0.5, 0.5, −0.5). Here k is in the reciprocal axes of the conventional cell."], "on_the_method": {"caveats": ["Its layers, chains or molecules are all but unbound in this functional, so its volume probably depends on where the relaxation stopped."]}}, "run_times": {"this_calculation": ["The learned potential PET-MAD, first guess at the structure, which DFT may not use (40 atoms): 17 s on 4 vCPUs (AMD EPYC).", "PBE single point (40 atoms, 15 k-points, spin-polarised): 13 s on 16 vCPUs (AMD EPYC).", "PBE relaxation, 3 runs (40 atoms): from 12 s (9 k-points, 2 steps) to 64 s (15 k-points, 13 steps) on 16 vCPUs, summing to 90 s.", "PBE single point with band energies, 2 runs (40 atoms, 9 k-points): 34 s (bands at 36 k-points) and 49 s (bands at 12 k-points) on 16 vCPUs.", "Together these used 51 vCPU-minutes."]}}